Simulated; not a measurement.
{"formula": "K2SnBr6", "space_group": "P4/mnc", "property": "infrared spectrum", "method": {"name": "r²SCAN+rVV10, from the harmonic vibrations at Γ and the Born charges, with the response to a field in r²SCAN", "program": "dft", "known_error": "In our tests of r²SCAN on 200 measured infrared and Raman lines of 41 crystals, half of the frequencies were within 1.6% and nine in ten within 7%, soft ones worst, but no intensity was compared with a measurement."}, "notes": ["By symmetry, the optical modes are 3A1g + 3B1g + 2B2g + 6Eg, seen in Raman spectra alone; 3A2u + 9Eu, seen in infrared spectra alone; and 3A1u + 4A2g + 2B1u + B2u, seen in neither.", "Only a few kinds of bond are examined in naming a mode's motion, so it may also stretch others.", "The lines are at their harmonic, transverse frequencies, and a negative one is imaginary. Stability away from Γ wasn't calculated. Intensities are areas, averaged over directions and for a mole of the formula as it's written. A relative one has the largest as 100, and is null where symmetry forbids the line. Brackets give the direction of the field that is absorbed. Only the main shares of the kinetic energy are given.", "The values leave out spin–orbit coupling.", "The remaining notes are on the crystal's structure and ground state.", "The gap of a halide in r²SCAN+rVV10 is typically 25 to 35% too narrow, by our tests."], "caution": "Some of these results are doubtful; see the notes after them.", "structure": {"cell": {"a": 7.227, "c": 10.944}, "sites": [["K", "4d", 0, 0.5, 0.25], ["Sn", "2a", 0, 0, 0], ["Br", "4e", 0, 0, 0.2406], ["Br", "8h", 0.1988, 0.3016, 0]], "relaxed_in": "r²SCAN+rVV10", "starting_structure": "a calculated one from the Open Quantum Materials Database"}, "values": {"infrared_active_lines": 12, "strongest_line_cm-1": 217, "its_intensity_km_per_mol": 213, "total_intensity_km_per_mol": 810, "highest_polar_longitudinal_frequency_cm-1": 236, "lines": [{"frequency_cm-1": -19, "symmetry": "Eg", "relative_intensity": null, "raman_active": true, "kinetic_energy": "Br 77%, K 23%", "motion": "turns SnBr₆ groups"}, {"frequency_cm-1": 31, "symmetry": "Eu (⊥ c)", "relative_intensity": 6, "raman_active": false, "kinetic_energy": "Br 58%, K 22%, Sn 20%", "motion": "shifts SnBr₆ groups"}, {"frequency_cm-1": 41, "symmetry": "Eg", "relative_intensity": null, "raman_active": true, "kinetic_energy": "Br 55%, K 45%"}, {"frequency_cm-1": 42, "symmetry": "A2g", "relative_intensity": null, "raman_active": false, "kinetic_energy": "Br 91%", "motion": "turns SnBr₆ groups"}, {"frequency_cm-1": 44, "symmetry": "Eu (⊥ c)", "relative_intensity": 26, "raman_active": false, "kinetic_energy": "K 61%, Br 35%"}, {"frequency_cm-1": 49, "symmetry": "B1u", "relative_intensity": null, "raman_active": false, "kinetic_energy": "Br 62%, K 38%", "motion": "bends SnBr₆ groups"}, {"frequency_cm-1": 54, "symmetry": "A1g", "relative_intensity": null, "raman_active": true, "kinetic_energy": "Br 100%", "motion": "turns SnBr₆ groups"}, {"frequency_cm-1": 57, "symmetry": "Eg", "relative_intensity": null, "raman_active": true, "kinetic_energy": "Br 62%, K 38%", "motion": "turns SnBr₆ groups"}, {"frequency_cm-1": 58, "symmetry": "A1u", "relative_intensity": null, "raman_active": false, "kinetic_energy": "Br 70%, Sn 30%", "motion": "shifts SnBr₆ groups"}, {"frequency_cm-1": 69, "symmetry": "Eu (⊥ c)", "relative_intensity": 14, "raman_active": false, "kinetic_energy": "Br 80%, K 19%", "motion": "bends SnBr₆ groups"}, {"frequency_cm-1": 73, "symmetry": "Eu (⊥ c)", "relative_intensity": 1, "raman_active": false, "kinetic_energy": "Br 98%", "motion": "bends SnBr₆ groups"}, {"frequency_cm-1": 78, "symmetry": "Eg", "relative_intensity": null, "raman_active": true, "kinetic_energy": "K 73%, Br 27%"}, {"frequency_cm-1": 79, "symmetry": "B2u", "relative_intensity": null, "raman_active": false, "kinetic_energy": "Br 100%", "motion": "bends SnBr₆ groups"}, {"frequency_cm-1": 82, "symmetry": "B1g", "relative_intensity": null, "raman_active": true, "kinetic_energy": "K 75%, Br 25%"}, {"frequency_cm-1": 87, "symmetry": "Eu (⊥ c)", "relative_intensity": 20, "raman_active": false, "kinetic_energy": "K 71%, Br 23%"}, {"frequency_cm-1": 90, "symmetry": "A2u (∥ c)", "relative_intensity": 26, "raman_active": false, "kinetic_energy": "K 77%"}, {"frequency_cm-1": 98, "symmetry": "Eg", "relative_intensity": null, "raman_active": true, "kinetic_energy": "Br 99%", "motion": "bends SnBr₆ groups"}, {"frequency_cm-1": 107, "symmetry": "B1u", "relative_intensity": null, "raman_active": false, "kinetic_energy": "K 62%, Br 38%"}, {"frequency_cm-1": 107, "symmetry": "B2g", "relative_intensity": null, "raman_active": true, "kinetic_energy": "Br 100%", "motion": "bends SnBr₆ groups"}, {"frequency_cm-1": 111, "symmetry": "Eg", "relative_intensity": null, "raman_active": true, "kinetic_energy": "Br 79%, K 21%", "motion": "bends SnBr₆ groups"}, {"frequency_cm-1": 112, "symmetry": "Eu (⊥ c)", "relative_intensity": 15, "raman_active": false, "kinetic_energy": "Br 73%, Sn 26%", "motion": "bends SnBr₆ groups"}, {"frequency_cm-1": 113, "symmetry": "A2g", "relative_intensity": null, "raman_active": false, "kinetic_energy": "K 84%, Br 16%"}, {"frequency_cm-1": 113, "symmetry": "B1g", "relative_intensity": null, "raman_active": true, "kinetic_energy": "Br 75%, K 25%", "motion": "bends SnBr₆ groups"}, {"frequency_cm-1": 114, "symmetry": "A1u", "relative_intensity": null, "raman_active": false, "kinetic_energy": "Br 82%, Sn 18%", "motion": "bends SnBr₆ groups"}, {"frequency_cm-1": 117, "symmetry": "Eu (⊥ c)", "relative_intensity": 26, "raman_active": false, "kinetic_energy": "Br 68%, Sn 20%", "motion": "bends SnBr₆ groups"}, {"frequency_cm-1": 120, "symmetry": "A2u (∥ c)", "relative_intensity": 33, "raman_active": false, "kinetic_energy": "Br 70%, Sn 19%", "motion": "bends SnBr₆ groups"}, {"frequency_cm-1": 145, "symmetry": "A1g", "relative_intensity": null, "raman_active": true, "kinetic_energy": "Br 100%", "motion": "stretches Sn–Br antisymmetrically"}, {"frequency_cm-1": 147, "symmetry": "B1g", "relative_intensity": null, "raman_active": true, "kinetic_energy": "Br 100%", "motion": "stretches Sn–Br antisymmetrically"}, {"frequency_cm-1": 147, "symmetry": "B2g", "relative_intensity": null, "raman_active": true, "kinetic_energy": "Br 100%", "motion": "stretches Sn–Br antisymmetrically"}, {"frequency_cm-1": 168, "symmetry": "A2g", "relative_intensity": null, "raman_active": false, "kinetic_energy": "Br 93%", "motion": "stretches Sn–Br antisymmetrically"}, {"frequency_cm-1": 182, "symmetry": "A2g", "relative_intensity": null, "raman_active": false, "kinetic_energy": "Br 100%", "motion": "stretches Sn–Br symmetrically"}, {"frequency_cm-1": 186, "symmetry": "A1g", "relative_intensity": null, "raman_active": true, "kinetic_energy": "Br 100%", "motion": "stretches Sn–Br symmetrically"}, {"frequency_cm-1": 209, "symmetry": "A2u (∥ c)", "relative_intensity": 72, "raman_active": false, "kinetic_energy": "Sn 53%, Br 47%", "motion": "stretches Sn–Br antisymmetrically"}, {"frequency_cm-1": 212, "symmetry": "A1u", "relative_intensity": null, "raman_active": false, "kinetic_energy": "Sn 52%, Br 48%", "motion": "stretches Sn–Br antisymmetrically"}, {"frequency_cm-1": 217, "symmetry": "Eu (⊥ c)", "relative_intensity": 42, "raman_active": false, "kinetic_energy": "Sn 53%, Br 47%", "motion": "stretches Sn–Br antisymmetrically"}, {"frequency_cm-1": 217, "symmetry": "Eu (⊥ c)", "relative_intensity": 100, "raman_active": false, "kinetic_energy": "Sn 53%, Br 47%", "motion": "stretches Sn–Br antisymmetrically"}]}, "ground_state": {"method": "r²SCAN+rVV10", "program": "dft", "energy_above_hull_meV_per_atom": 0, "magnetic_order": "none"}, "notes_on_the_results": {"notes": ["The Born charges, as means over directions and each element's atoms, are 1.26 for K, 3.59 for Sn and −1.02 for Br. A line's dipole needn't follow from the mean Born charges, since their principal values run from −1.54 to −0.75 for Br.", "The lowest vibration at Γ, at 19i cm⁻¹, is too near zero to tell whether the crystal would distort."]}, "run_times": {"this_property": ["r²SCAN+rVV10 finite-difference Γ-point phonons with their ground state (18 atoms, 36 k-points): 82 s on 16 vCPUs (AMD EPYC).", "r²SCAN DFPT permittivity and Born charges with their ground state (18 atoms, 36 k-points, further k-points of its own for the field's response): 26 s on 16 vCPUs (AMD EPYC).", "Together these used 29 vCPU-minutes."]}}